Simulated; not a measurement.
{"formula": "Cr3NiRh4", "space_group": "I4/mmm", "property": "relaxed structure and formation energy", "method": {"name": "r²SCAN", "program": "dft", "known_error": "On magnetic metals in our tests, it missed measured formation enthalpies by 0.08 eV per atom and volumes by 2% on average. Its competing phases and elements may have used any of our builds. Put on one zero, their energies agreed within 0.13 meV per atom in nine of ten, but about one magnetic run in fifty ended in another state."}, "notes": ["A learned potential took the relaxation's first steps, and DFT finished it. No distortion of lower symmetry was looked for, except any that an order of spins or orbitals brings, so the crystal may be unstable against one.", "In our tests the cohesive energies of 22 transition metals missed by 0.4 eV per atom on average, and a compound carries its elements' errors in proportion.", "The states at the Fermi level are averaged over about 0.1 eV.", "A label such as Cr1 counts that element's sites, in the structure's order.", "The formation energy is relative to antiferromagnetic bcc Cr, ferromagnetic fcc Ni and fcc Rh.", "Our list of phases has no other structure of this formula, so none was compared.", "r²SCAN puts the magnetic metals Cr, Fe and Co too low in energy beside many of their compounds, so one that has been made can seem unstable, most of all where that element is among its competing phases. In our tests, the formation energies of CoSb, Co₂P, Zr₂Co, HfCo₂, FeGe, FeSi and Cr₃Si lay about 0.1 to 0.2 eV per atom above measured ones, but those of Pt's alloys with Cr or Fe (CrPt₃, FePt, FePt₃ and Fe₃Pt) lay about as far below.", "r²SCAN can give a metal moments that are too large, or that the real one lacks, and can choose the wrong order.", "r²SCAN's large moments on Cr made several metals' volumes over 5% too large in our tests."], "structure": {"cell": {"a": 3.8, "c": 14.576}, "sites": [["Cr", "2a", 0, 0, 0], ["Cr", "4e", 0, 0, 0.2506], ["Ni", "2b", 0, 0, 0.5], ["Rh", "8g", 0, 0.5, 0.1227]], "relaxed_in": "r²SCAN", "before_relaxation": {"source": "a calculated one from the Alexandria database", "space_group": "I4/mmm", "cell": {"a": 3.788, "c": 14.524}, "sites": [["Cr", "2a", 0, 0, 0], ["Cr", "4e", 0, 0, 0.2518], ["Ni", "2b", 0, 0, 0.5], ["Rh", "8g", 0, 0.5, 0.1277]]}}, "values": {"formation_energy_eV_per_atom": -0.111, "energy_above_hull_meV_per_atom": 28, "cohesive_energy_eV_per_atom": 4.72, "band_gap_eV": 0.0, "states_at_fermi_level_per_eV_per_atom": 1.09, "unenhanced_sommerfeld_coefficient_mJ_per_K2_per_mol_of_atoms": 2.57, "density_g_per_cm3": 9.88, "volume_Å3_per_atom": 13.16, "magnetic_order": "antiferromagnetic", "kind_of_order_is_decided_in_this_method": true, "net_moment_μB_per_formula_unit": 0.0, "dimensions_of_bonding": 3, "is_polar": false, "nearest_neighbours_Å": {"Cr–Rh": 2.61, "Ni–Rh": 2.61}, "neighbours": {"Cr1": "8 Rh at 2.61 Å and 4 Ni at 2.69 Å [cuboctahedron]", "Cr2": "8 Rh (4 at 2.65 and 4 at 2.66 Å) and 4 Cr at 2.69 Å [cuboctahedron]", "Ni": "8 Rh at 2.61 Å and 4 Cr at 2.69 Å [cuboctahedron]", "Rh": "6 Cr (2 at 2.61, 2 at 2.65 and 2 at 2.66 Å), 2 Ni at 2.61 Å and 4 Rh at 2.69 Å [cuboctahedron]"}, "shortest_distances_of_other_pairs_Å": {"Ni–Ni": 3.8}, "lowest_mixture_of_other_formulas": [{"formula": "CrRh", "space_group": "Pmma", "share_of_atoms": 0.625, "formation_energy_eV_per_atom": -0.159, "structure_is_by_analogy": true}, {"formula": "CrRh3", "space_group": "Pm-3m", "share_of_atoms": 0.25, "formation_energy_eV_per_atom": -0.155, "structure_is_from": "the Materials Project"}, {"formula": "Ni", "share_of_atoms": 0.125}], "energy_above_that_mixture_meV_per_atom": 28}, "notes_on_the_results": {"notes": ["The hull is built from a list of measured and predicted phases of these elements, in the same method. Most of those were relaxed by a learned potential and then loosely by DFT, which in a few left the potential's cell as it was. Where a further search of such a phase's structure and magnetic order ended lower and lowers the hull, that result counts."]}, "run_times": {"relaxation_and_ground_state": ["The learned potential PET-OMat, first guess at the structure, which DFT may not use (8 atoms): 14 s on 4 vCPUs (AMD EPYC).", "r²SCAN single point, 2 runs (8 atoms, spin-polarised): 18 s (100 k-points) and 48 s (400 k-points, light settings) on 4 vCPUs (AMD EPYC).", "r²SCAN relaxation, 4 runs (spin-polarised): from 13 s (8 atoms, 400 k-points, 7 steps) to 31 s (16 atoms, 486 k-points, 4 steps) on 16 vCPUs, summing to 82 s.", "r²SCAN single point, 9 runs: from 9 s (8 atoms, 400 k-points, light settings) to 30 s (8 atoms, 800 k-points, spin-polarised) on 4 vCPUs (AMD EPYC), summing to 2.6 min.", "r²SCAN single point, 5 runs (16 atoms, spin-polarised): from 13 s (200 k-points, light settings) to 48 s (288 k-points, light settings) on 16 vCPUs (AMD EPYC), summing to 1.9 min.", "r²SCAN single point with band energies (16 atoms, 486 k-points, bands at 123 k-points, spin-polarised): 37 s on 16 vCPUs (AMD EPYC).", "Together these used 79 vCPU-minutes."]}}